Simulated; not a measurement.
{"series": "Loss of Me from MCp2Me as a radical, in the gas", "what_changes": "the central atom, M", "about": "These values are gathered from the members' own records, and the series may have further members that aren't given here. A pair of members is compared in the methods that have both. The methods disagree on it if two put it in opposite orders, each by more than any stated margin, and it's otherwise too close to tell if one is within that margin. Signs are counted likewise. A percentage is null where the mean size is within the margin. Agreement between methods doesn't show that they're right.", "quantities": [{"quantity": "the reaction's enthalpy at 298 K, in kJ/mol", "methods_and_checks": ["Single points, in Gaussian bases, on PBE0-D3(BJ) structures, with shared vibrational and spin–orbit terms. CCSD(T) is in a triple-zeta basis, with MP2's correction to quadruple zeta. A member may never have been made. The check that follows covers only the members that are marked as within it. On 30 measured transition metals' bond enthalpies (nearly all to F, Cl or methyl, and none of them to Zr or Hf), ωB97M-V is off by a mean of 18 kJ/mol (4.8%), and passes the marks that were set beforehand."], "members": [{"member": "ScCp2Me", "ωB97M-V": 256.7, "PBE0-D3(BJ)": 246.9, "r²SCAN-D4": 241.6, "ωB97M(2)": 267.8, "CCSD(T)": 268.7}, {"member": "YCp2Me", "note": "The DFT code warned of YCp2 in CCSD(T) (large singles), so that method's value is less sure.", "ωB97M-V": 297.3, "PBE0-D3(BJ)": 278.1, "r²SCAN-D4": 267.1, "ωB97M(2)": 284.3, "CCSD(T)": 288.3}, {"member": "LaCp2Me", "note": "CCSD(T) is unsure for LaCp2, whose T1 diagnostic is 0.070.", "ωB97M-V": 273.3, "PBE0-D3(BJ)": 252.8, "r²SCAN-D4": 240.8, "ωB97M(2)": 262.4, "CCSD(T)": 267.5}], "agreement": {"margin": 4.0, "all methods": {"on_each_member's_sign": {"agree": 3, "disagree": 0}, "on_each_pair's_order": {"agree": 2, "disagree": 1}}, "PBE0-D3(BJ) against ωB97M-V": {"on_each_member's_sign": {"agree": 3, "disagree": 0}, "on_each_pair's_order": {"agree": 3, "disagree": 0}, "mean_difference": -16.5, "mean_absolute_difference_as_percent_of_the_mean_size": 6.0, "mean_absolute_difference_in_changes_between_members_as_percent_of_their_mean_size": 26.4}, "r²SCAN-D4 against ωB97M-V": {"on_each_member's_sign": {"agree": 3, "disagree": 0}, "on_each_pair's_order": {"agree": 2, "disagree": 0, "too_close_to_tell": 1}, "mean_difference": -25.9, "mean_absolute_difference_as_percent_of_the_mean_size": 9.4, "mean_absolute_difference_in_changes_between_members_as_percent_of_their_mean_size": 42.9}, "ωB97M(2) against ωB97M-V": {"on_each_member's_sign": {"agree": 3, "disagree": 0}, "on_each_pair's_order": {"agree": 2, "disagree": 1}, "mean_difference": -4.27, "mean_absolute_difference_as_percent_of_the_mean_size": 4.2, "mean_absolute_difference_in_changes_between_members_as_percent_of_their_mean_size": 59.4}, "CCSD(T) against ωB97M-V": {"on_each_member's_sign": {"agree": 3, "disagree": 0}, "on_each_pair's_order": {"agree": 2, "disagree": 0, "too_close_to_tell": 1}, "mean_difference": -0.933, "mean_absolute_difference_as_percent_of_the_mean_size": 3.2, "mean_absolute_difference_in_changes_between_members_as_percent_of_their_mean_size": 51.7}}}, {"quantity": "the length of the bond that breaks, in Å", "methods_and_checks": ["Relaxed in PBE0-D3(BJ), in the DFT code. On 33 measured gas-phase bond lengths, PBE0-D3(BJ) is off by a mean of 0.009 Å (0.5%), and passes the marks that were set beforehand."], "members": [{"member": "ScCp2Me", "PBE0-D3(BJ)": 2.224}, {"member": "YCp2Me", "PBE0-D3(BJ)": 2.376}, {"member": "LaCp2Me", "PBE0-D3(BJ)": 2.487}]}]}